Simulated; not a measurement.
{"formula": "KPuVO5", "space_group": "C2/c", "property": "magnetic ground state among collinear orders", "method": {"name": "r²SCAN", "program": "dft", "known_error": "On compounds of Ce, Yb and the actinides in our tests, it told rightly whether a magnet has a net moment or is an antiferromagnet in 29 of 41, and gave moments to 30 of 43 that have no magnetic order."}, "notes": ["The moments are spins alone, and a site's is that within a sphere whose radius is about 0.4 of its atom's shortest bond.", "A label such as O1 counts that element's sites, in the structure's order.", "The values with spin–orbit coupling rest on a further run, with no atom moved and the spins started along c. All the others leave it out. A small change in an actinide's spin doesn't show that the coupling matters little.", "A partly filled 5f shell has several states in r²SCAN, and a calculation can end in one that is up to 0.1 eV per atom above the lowest, with another gap and another ranking of the magnetic orders.", "The moments on plutonium are the spins alone, without the orbital moment, which opposes the spin and is usually as large or larger. The real moments on plutonium, and their order, may be quite different, or they may vanish.", "r²SCAN puts the filled 5f levels of plutonium too high and the empty ones too low, so the real gap may be much wider than r²SCAN's, as it was by 1.5 to 2 eV in our tests of three dioxides.", "With spin–orbit coupling a gap in r²SCAN is usually too narrow, so it needn't be nearer the real one than the gap without."], "caution": "Some of these results are doubtful; see the notes after them.", "values": {"magnetic_order": "ferromagnetic", "kind_of_order_is_decided_in_this_method": false, "net_moment_μB_per_formula_unit": 4.0, "magnetisation_T": 0.35, "site_moments_μB": {"Pu": 3.44, "V": 0.03, "O1": -0.11}, "with_spin_orbit": {"sizes_of_spin_moments_μB": {"Pu": 3.28}, "net_spin_moment_μB_per_formula_unit": 3.85}, "without_it_on_the_same_k_points": {"sizes_of_spin_moments_μB": {"Pu": 3.44}, "net_spin_moment_μB_per_formula_unit": 4.0}, "list_of_orders": [{"order": "spins opposed in none of the Pu–Pu pairs at 3.94 Å and all at 6.18 Å", "energy_meV_per_magnetic_atom": -0.2}, {"order": "spins opposed in none of the Pu–Pu pairs at 3.94 Å and half at 6.18 Å", "energy_meV_per_magnetic_atom": -0.1}, {"order": "parallel spins", "energy_meV_per_magnetic_atom": 0}, {"order": "spins opposed in half of the Pu–Pu pairs at 3.94 Å and all at 6.18 Å", "energy_meV_per_magnetic_atom": 13.8}, {"order": "spins opposed in all of the Pu–Pu pairs at 3.94 Å and all at 6.18 Å", "energy_meV_per_magnetic_atom": 26}]}, "structure": {"cell": {"a": 7.461, "b": 9.848, "c": 7.887, "beta": 114.78}, "sites": [["K", "4e", 0, 0.3345, 0.25], ["Pu", "4a", 0, 0, 0], ["V", "4e", 0, 0.6849, 0.25], ["O", "4e", 0, 0.0691, 0.25], ["O", "8f", 0.0889, 0.2144, 0.6234], ["O", "8f", 0.1816, 0.4196, 0.8973]], "relaxed_in": "r²SCAN", "starting_structure": "a calculated one from the Alexandria database"}, "ground_state": {"method": "r²SCAN", "program": "dft", "energy_above_hull_meV_per_atom": 47}, "notes_on_the_results": {"notes": ["By their coarse meshes of k-points, the list's energies can be several meV off.", "The magnetic order is undecided, since the lowest states are too close to rank with confidence. One of them has opposed spins and no net moment, and the values are for another. The pairs that O bridges at over 140° are Pu–O–Pu at 3.94 Å (142°).", "No state is clearly lower than this one, of those found from nine collinear starts. The list's distances and energies, per Pu, are from rougher runs with fewer k-points, on the structure relaxed from parallel spins. With the full k-points, and relaxed only where that promised a gain, the best other state lies 0.2 meV per Pu lower. That is so slight that parallel spins are shown by convention. The list leaves out further states, from +13.9 up."]}}